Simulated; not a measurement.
{"formula": "FePt", "space_group": "P4/mmm", "property": "relaxed structure and ground state", "method": {"name": "r²SCANh", "program": "dft", "in_general": "The crystal is relaxed with density functional theory in a plane-wave PAW code, using r²SCANh, a hybrid of r²SCAN with a tenth of exact exchange, with spin. DFT starts from a learned potential's guess (PET-MAD or PET-OMat) where that lies near the starting structure, and from the starting structure too where the guess goes far. A few collinear magnetic orders are tried wherever a moment survives, and the relaxation keeps the starting symmetry unless such an order lowers it. All this is at 0 K, for perfectly ordered crystals, without zero-point energy, spin–orbit coupling, a Hubbard U or long-range dispersion forces. Here r²SCAN relaxes each crystal first and searches its magnetic orders. r²SCANh then relaxes it again on a coarser k-mesh, and its energy is corrected to the usual mesh by the change that r²SCAN shows between the two. That leaves an error of about 2 meV per atom in an insulator, and up to 20 in a metal. Where both functionals give a crystal no moments and a gap of over 0.15 eV, and r²SCAN shows that the coarser mesh displaces its structure, that is corrected in the same way.", "caveats": ["In a magnetic alloy or element, r²SCANh has several states of the d orbitals, and one of lower symmetry may lie below this one. In our tests in HSE06 one did in four of eight such metals, by 0.04 to 0.21 eV per atom. Opposed spins can themselves lower the symmetry and reach such a state, so the difference between the two orders may be off by as much."]}, "notes": ["In a magnetic alloy or element, r²SCANh has several states of the d orbitals, and one of lower symmetry may lie below this one. In our tests in HSE06 one did in four of eight such metals, by 0.04 to 0.21 eV per atom. Opposed spins can themselves lower the symmetry and reach such a state, so the difference between the two orders may be off by as much.", "r²SCANh began from r²SCAN's result, and ran on a coarser k-mesh. Its energy is corrected to the usual mesh by the change that r²SCAN shows between the two, which in a metal leaves it uncertain by 5 to 20 meV per atom."], "structure": {"cell": {"a": 2.736, "c": 3.726}, "sites": [["Fe", "1a", 0, 0, 0], ["Pt", "1d", 0.5, 0.5, 0.5]], "relaxed_in": "r²SCANh", "starting_structure": "a measured one from the Crystallography Open Database", "before_relaxation": {"space_group": "P4/mmm", "cell": {"a": 2.722, "c": 3.7}, "sites": [["Fe", "1a", 0, 0, 0], ["Pt", "1d", 0.5, 0.5, 0.5]]}}, "values": {"volume_Å3_per_atom": 13.95, "density_g_per_cm3": 14.93, "formation_energy_eV_per_atom": -0.433, "band_gap_eV": 0.0, "magnetic_order": "ferromagnetic", "net_spin_moment_μB_per_formula_unit": 3.65, "largest_atomic_spin_moment_μB": 3.44}, "measured": ["Measured at an unlisted temperature: a = 2.722 Å and c = 3.700 Å (Yuasa et al., Journal of the Physical Society of Japan 63, 3129, 1994; COD 1540807). The relaxed volume is 1.7% larger."], "notes_on_the_results": {"notes": ["Relaxed FePt: space group P4/mmm, 2 atoms in the primitive cell, 13.95 Å³ per atom, 14.93 g/cm³", "Neighbours: Fe has 8 Pt at 2.69 Å and 4 Fe at 2.74 Å [cuboctahedron]. Pt has 8 Fe at 2.69 Å and 4 Pt at 2.74 Å [cuboctahedron].", "Formation energy: −0.433 eV per atom, from ferromagnetic bcc Fe (space group Im-3m) and fcc Pt (space group Fm-3m, ferromagnetic in the lowest state that our search found in r²SCANh, unlike the real metal).", "Magnetism: ferromagnetic, with a net moment of 3.65 μB per formula unit (μ₀M = 1.523 T). The moments within atomic spheres, whose radii are about 0.4 of each atom's shortest bond and so grow with it, are Fe 3.44, Pt 0.39 μB. r²SCAN searched the magnetic orders from ten collinear starts, and its best with opposed spins was then relaxed in r²SCANh too. In r²SCANh that lies 23 meV per Fe above parallel spins, give or take 40 on these k-meshes, which is too little to rank them. In r²SCAN itself, the best order with opposed spins lies 24 meV per Fe above parallel spins.", "r²SCAN had relaxed the crystal to 13.91 Å³ per atom.", "Band gap (r²SCANh): none, so it is a metal."]}, "run_times": {"this_calculation": ["r²SCAN single point, 17 runs: from 3 s (2 atoms, 294 k-points, spin-polarised) to 48 s (8 atoms, 504 k-points, spin-polarised, light settings) on 4 vCPUs (Intel Xeon), summing to 5.7 min.", "r²SCAN single point (8 atoms, 484 k-points, spin-polarised, light settings): 3 s on one H100 GPU.", "r²SCAN relaxation, 4 runs (spin-polarised): from 43 s (2 atoms, 3,042 k-points, 5 steps) to 2.2 min (4 atoms, 640 k-points, 8 steps) on 4 vCPUs (Intel Xeon), summing to 5.0 min.", "r²SCAN relaxation, 3 runs (spin-polarised, 5 steps): from 25 s (2 atoms, 7,436 k-points) to 52 s (2 atoms, 7,776 k-points) on 16 vCPUs, summing to 1.9 min.", "r²SCANh single point, 4 runs (spin-polarised): from 1.7 min (2 atoms, 1,944 k-points) to 7.9 min (4 atoms, 972 k-points) on 16 vCPUs (AMD EPYC), summing to 15 min.", "r²SCANh relaxation, 2 runs (spin-polarised, 4 steps): 11 min (4 atoms, 972 k-points) and 22 min (2 atoms, 1,944 k-points) on 16 vCPUs (Intel Xeon).", "Together these used 14 vCPU-hours and 3 s of an H100."]}}